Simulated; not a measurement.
{"formula": "Cs2NbSeBr5", "space_group": "I4mm", "property": "relaxed structure and formation energy", "method": {"name": "r²SCAN+rVV10", "program": "dft"}, "notes": ["A learned potential took the relaxation's first steps, and DFT finished it. No distortion of lower symmetry was looked for, except any that an order of spins or orbitals brings, so the crystal may be unstable against one.", "The hull is built from a list of measured and predicted phases of these elements, in the same method. Most of those were relaxed by a learned potential and then loosely by DFT, which in a few left the potential's cell as it was.", "In our tests the cohesive energies of 22 transition metals missed by 0.4 eV per atom on average, and a compound carries its elements' errors in proportion.", "A label such as Br1 counts that element's sites, in the structure's order.", "Our list of phases has no other structure of this formula, so none was compared.", "The gap of a halide in r²SCAN+rVV10 is typically 25 to 35% too narrow, by our tests."], "structure": {"cell": {"a": 7.501, "c": 10.771}, "sites": [["Cs", "4b", 0, 0.5, 0], ["Nb", "2a", 0, 0, 0.2256], ["Se", "2a", 0, 0, 0.01], ["Br", "2a", 0, 0, 0.4842], ["Br", "8c", 0.2419, 0.2419, 0.2512]], "relaxed_in": "r²SCAN+rVV10", "before_relaxation": {"source": "a calculated one from the Alexandria database", "space_group": "I4mm", "cell": {"a": 7.754, "c": 11.251}, "sites": [["Cs", "4b", 0, 0.5, 0], ["Nb", "2a", 0, 0, 0.2263], ["Se", "2a", 0, 0, 0.0178], ["Br", "2a", 0, 0, 0.476], ["Br", "8c", 0.2359, 0.2359, 0.2506]]}}, "values": {"formation_energy_eV_per_atom": -1.515, "energy_above_hull_meV_per_atom": 0, "cohesive_energy_eV_per_atom": 3.56, "band_gap_eV": 1.45, "gap_is_direct": false, "least_direct_gap_eV": 1.52, "density_g_per_cm3": 4.59, "volume_Å3_per_atom": 33.67, "magnetic_order": "none", "dimensions_of_bonding": 3, "is_polar": true, "nearest_neighbours_Å": {"Nb–Se": 2.32, "Nb–Br": 2.58, "Cs–Se": 3.75}, "neighbours": {"Cs": "2 Se at 3.75 Å and 10 Br (2 at 3.75, 4 at 3.77 and 4 at 3.79 Å) [CsSe₂Br₁₀ cuboctahedron]", "Nb": "1 Se at 2.32 Å and 5 Br (4 at 2.58 and 1 at 2.79 Å) [NbSeBr₅ octahedron, uneven bonds, angles 84 to 96°]", "Se": "1 Nb at 2.32 Å and 4 Cs at 3.75 Å", "Br1": "1 Nb at 2.79 Å and 4 Cs at 3.75 Å", "Br2": "1 Nb at 2.58 Å and 4 Cs (2 at 3.77 and 2 at 3.79 Å)"}, "lowest_mixture_of_other_formulas": [{"formula": "Cs2NbBr6", "space_group": "Fm-3m", "share_of_atoms": 0.733, "formation_energy_eV_per_atom": -1.593, "structure_is_from": "Alexandria"}, {"formula": "CsBr", "space_group": "Pm-3m", "share_of_atoms": 0.118, "formation_energy_eV_per_atom": -2.06, "structure_is_from": "the Materials Project"}, {"formula": "Nb3Se12Br", "space_group": "P4/mnc", "share_of_atoms": 0.118, "formation_energy_eV_per_atom": -0.657, "structure_is_by_analogy": true}, {"formula": "NbSe3", "space_group": "P2_1/m", "share_of_atoms": 0.03, "formation_energy_eV_per_atom": -0.801, "structure_is_from": "the Materials Project"}], "energy_above_that_mixture_meV_per_atom": -1}, "notes_on_the_results": {"notes": ["The formation energy is relative to bcc Cs, bcc Nb, trigonal Se and solid Br₂.", "The relaxed crystal is itself among the listed phases, one from Alexandria.", "No moments survive from a start with parallel spins.", "The band gap is indirect, from Γ to the zone-boundary point k = (0, 0, 1). The least direct gap lies at Γ. Here k is in the reciprocal axes of the conventional cell."], "on_the_method": {"known_error": "On compounds with a large volume per atom in our tests, it missed measured formation enthalpies by 0.06 eV per atom and volumes by 1.7% on average. Its competing phases and elements may have used any of our builds. Put on one zero, their energies agreed within 0.13 meV per atom in nine of ten, but about one magnetic run in fifty ended in another state."}}, "run_times": {"relaxation_and_ground_state": ["The learned potential PET-MAD, first guess at the structure, which DFT may not use (9 atoms): 22 s on 4 vCPUs (Intel Xeon).", "r²SCAN+rVV10 single point, 2 runs (9 atoms): 9 s (5×5×5 k-mesh) and 17 s (3×3×3 k-mesh, spin-polarised) on 4 vCPUs (Intel Xeon).", "r²SCAN+rVV10 relaxation (9 atoms, 3×3×3 k-mesh, 7 steps): 18 s on 4 vCPUs (Intel Xeon 6975P-C).", "r²SCAN+rVV10 single point with band energies, 2 runs (9 atoms, 3×3×3 k-mesh): 6 s (bands at 6 k-points) and 16 s (bands at 43 k-points) on 4 vCPUs.", "Together these used 5.9 vCPU-minutes."]}}